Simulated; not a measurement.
{"formula": "La2Y3N4", "space_group": "C2/m", "property": "relaxed structure and formation energy", "method": {"name": "r²SCAN", "program": "dft", "known_error": "On compounds other than oxides and halides in our tests, it missed measured formation enthalpies by 0.06 eV per atom and volumes by 1.6% on average. Its competing phases and elements may have used any of our builds. Put on one zero, their energies agreed within 0.13 meV per atom in nine of ten, but about one magnetic run in fifty ended in another state."}, "notes": ["A learned potential took the relaxation's first steps, and DFT finished it. No distortion of lower symmetry was looked for, except any that an order of spins or orbitals brings, so the crystal may be unstable against one.", "In our tests the cohesive energies of 22 transition metals missed by 0.4 eV per atom on average, and a compound carries its elements' errors in proportion.", "The states at the Fermi level are averaged over about 0.1 eV.", "A label such as Y1 counts that element's sites, in the structure's order.", "The formation energy is relative to double hcp La, hcp Y (ferromagnetic in r²SCAN, unlike the real metal; the moments lower that metal by about 40 meV per Y atom) and N₂ molecules.", "Our list of phases has no other structure of this formula, so none was compared."], "values": {"formation_energy_eV_per_atom": -1.561, "energy_above_hull_meV_per_atom": 92, "cohesive_energy_eV_per_atom": 5.94, "band_gap_eV": 0.0, "states_at_fermi_level_per_eV_per_atom": 0.21, "unenhanced_sommerfeld_coefficient_mJ_per_K2_per_mol_of_atoms": 0.49, "density_g_per_cm3": 6.18, "volume_Å3_per_atom": 17.94, "magnetic_order": "antiferromagnetic", "kind_of_order_is_decided_in_this_method": true, "net_moment_μB_per_formula_unit": 0.0, "dimensions_of_bonding": 3, "is_polar": false, "nearest_neighbours_Å": {"Y–N": 2.33, "La–N": 2.44}, "neighbours": {"La": "4 N (2 at 2.44, 1 at 2.69 and 1 at 2.87 Å), 5 Y (1 at 3.45, 2 at 3.57 and 2 at 3.74 Å) and 5 La (2 at 3.49, 1 at 3.60 and 2 at 3.64 Å)", "Y1": "6 N (4 at 2.48 and 2 at 2.49 Å), 8 Y (4 at 3.45 and 4 at 3.49 Å) and 4 La at 3.57 Å [YN₆ octahedron]", "Y2": "5 N (1 at 2.33, 2 at 2.46 and 2 at 2.47 Å), 7 Y (2 at 3.33, 2 at 3.45 and 3 at 3.49 Å) and 3 La (1 at 3.45 and 2 at 3.74 Å)", "N1": "3 La (2 at 2.44 and 1 at 2.87 Å) and 3 Y (2 at 2.47 and 1 at 2.49 Å)", "N2": "5 Y (1 at 2.33, 2 at 2.46 and 2 at 2.48 Å) and 1 La at 2.69 Å"}, "lowest_mixture_of_other_formulas": [{"formula": "YN", "space_group": "Fm-3m", "share_of_atoms": 0.667, "formation_energy_eV_per_atom": -1.959, "structure_is_from": "the Materials Project"}, {"formula": "La4N3", "space_group": "R-3m", "share_of_atoms": 0.259, "formation_energy_eV_per_atom": -1.336, "structure_is_from": "OQMD"}, {"formula": "La", "share_of_atoms": 0.074}], "energy_above_that_mixture_meV_per_atom": 92}, "structure": {"cell": {"a": 11.658, "b": 3.494, "c": 8.834, "beta": 116.16}, "sites": [["La", "4i", 0.4017, 0, 0.6099], ["Y", "2a", 0, 0, 0], ["Y", "4i", 0.2161, 0, 0.8249], ["N", "4i", 0.1886, 0, 0.2814], ["N", "4i", 0.3919, 0, 0.0891]], "relaxed_in": "r²SCAN", "before_relaxation": {"source": "a calculated one from the Alexandria database", "space_group": "C2/m", "cell": {"a": 11.777, "b": 3.531, "c": 8.914, "beta": 117.78}, "sites": [["La", "4i", 0.3973, 0, 0.6157], ["Y", "2a", 0, 0, 0], ["Y", "4i", 0.2129, 0, 0.8233], ["N", "4i", 0.1938, 0, 0.2842], ["N", "4i", 0.3936, 0, 0.0913]]}}, "notes_on_the_results": {"notes": ["The hull is built from a list of measured and predicted phases of these elements, in the same method. Most of those were relaxed by a learned potential and then loosely by DFT, which in a few left the potential's cell as it was. Unlike the crystal, the competing phases and elements weren't searched for opposed orders of spins that no one atom holds, which could lower some of them.", "Through its 4 N, La shares edges with 2 La and 3 Y, and corners with 2 La (La–N–La 91°) and 8 Y. Through its 6 N, Y1 shares edges with 4 La and 8 Y, and corners with 2 La and 4 Y (Y–N–Y 179°). Through its 5 N, Y2 shares edges with 1 La and 7 Y, and corners with 7 La and 2 Y (Y–N–Y 179°).", "Each spin is spread over several atoms or lies between them. The spin density's absolute value adds up to 1.72 μB per formula unit, and the moments within atomic spheres, without their signs, to 0.38. The state that counts as parallel spins has a net moment of 1.67 μB per formula unit. DFT often gives a metal weak moments that the real one lacks, so this one's may not be real.", "Its electrons could fill whole bands, but these overlap the next by at least 0.79 eV."]}, "run_times": {"relaxation_and_ground_state": ["The learned potential PET-MAD, first guess at the structure, which DFT may not use (9 atoms): 13 s on 4 vCPUs (AMD EPYC).", "r²SCAN single point, 2 runs (9 atoms): 9 s (81 k-points, spin-polarised) and 10 s (288 k-points, light settings) on 4 vCPUs (AMD EPYC).", "r²SCAN single point, 11 runs: from 8 s (9 atoms, 288 k-points, spin-polarised, light settings) to 34 s (18 atoms, 144 k-points, spin-polarised, light settings) on 16 vCPUs, summing to 3.0 min.", "r²SCAN relaxation, 2 runs (9 atoms, 288 k-points): 14 s (6 steps) and 23 s (spin-polarised, 7 steps) on 16 vCPUs (AMD EPYC).", "r²SCAN single point, 28 runs (spin-polarised): from 8 s (9 atoms, 108 k-points, light settings) to 3.8 min (18 atoms, 300 k-points) on 4 vCPUs (Intel Xeon), summing to 30 min.", "r²SCAN relaxation (18 atoms, 300 k-points, spin-polarised, 6 steps): 1.7 min on 16 vCPUs (Intel Xeon).", "r²SCAN single point with band energies (18 atoms, 300 k-points, bands at 236 k-points, spin-polarised): 75 s on 16 vCPUs (Intel Xeon).", "Together these used 3.8 vCPU-hours."]}}